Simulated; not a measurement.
{"formula": "Fe2MnSi", "space_group": "Fm-3m", "property": "phonon spectrum", "method": {"name": "harmonic phonons by finite displacements in r²SCAN", "program": "The DFT code for the forces and phonopy 4.13 for the interpolation, with our own scripts for the force constants and sums", "known_error": "In our tests on crystals that r²SCAN makes magnetic metals, the highest optical frequency at Γ, without any longitudinal shift, was typically 4% from the measured one and at worst 19% (12 crystals), but it gave a stable ferromagnet (hcp Co) a large imaginary mode in two programs."}, "notes": ["The force constants are from frozen waves at 8 distinct wavevectors, on a superlattice that is at least 11 Å across.", "Its magnetic state has less symmetry than its space group, as has any distortion that comes with it, which can split modes, and where it makes two kinds of one named point, the softer is listed.", "The electrons are smeared by 0.15 eV, which weakens any anomaly that comes from the Fermi surface.", "The sums over the modes are given whether or not the crystal survives to each temperature, and leave out anharmonicity, thermal expansion, the electrons' part and the spins' part.", "The k-points can move a metal's low modes far: in our tests a denser mesh raised one by half in one metal, and made a large imaginary one real in another.", "An instability that the Fermi surface causes between the calculated wavevectors could be missed, as could a weak one to a uniform strain.", "The Debye temperature is that of a Debye spectrum with the same mean frequency, and can lie far from the usual one, which rests on the sound waves.", "The dispersion's lines are in the reciprocal axes of the conventional cell, and run from Γ up to the wave that doubles the primitive cell. A point with * is interpolated, which is least sure for the lowest branches, and can make a real mode imaginary. The moments make some equivalent directions unlike. Each line is only one of those, and its indices don't say which.", "The remaining notes are on the crystal's structure and ground state.", "A real form can lie above another if it is made at high pressure or temperature. DFT can also misrank two forms, as r²SCAN puts rutile above anatase, and hcp Co above bcc.", "r²SCAN puts the magnetic metals Cr, Fe and Co too low in energy beside many of their compounds, so one that has been made can seem unstable, most of all where that element is among its competing phases.", "r²SCAN can give a metal moments that are too large, or that the real one lacks, and can choose the wrong order."], "caution": "The crystal's structure or ground state is in some doubt; see the notes after the results.", "values": {"has_imaginary_modes": false, "highest_frequency_cm-1": 386, "optical_frequencies_at_gamma_cm-1": [292, 292, 297, 297, 300, 308, 324, 368, 368], "frequencies_at_zone_boundary_cm-1": {"L": [159, 168, 206, 213, 234, 266, 294, 310, 323, 333, 358, 376], "X": [178, 190, 220, 238, 243, 250, 280, 282, 283, 361, 385, 386]}, "dispersion_cm-1": {"(ζ, 0, 0)": {"ζ = 0": [0, 0, 0, 292, 292, 297, 297, 300, 308, 324, 368, 368], "ζ = 1/4*": [70, 76, 95, 260, 268, 281, 297, 307, 316, 339, 370, 371], "ζ = 1/2": [134, 145, 179, 225, 236, 256, 281, 306, 313, 353, 377, 377], "ζ = 3/4*": [175, 191, 215, 221, 227, 248, 270, 294, 298, 360, 383, 384], "ζ = 1": [178, 190, 220, 238, 243, 250, 280, 282, 283, 361, 385, 386]}, "(ζ, ζ, 0)": {"ζ = 0": [0, 0, 0, 292, 292, 297, 297, 300, 308, 324, 368, 368], "ζ = 1/4*": [61, 98, 139, 246, 253, 284, 294, 308, 316, 344, 368, 372], "ζ = 1/2": [122, 173, 190, 209, 263, 264, 287, 296, 315, 334, 372, 373], "ζ = 3/4*": [170, 202, 214, 225, 240, 247, 269, 281, 313, 353, 376, 381], "ζ = 1": [178, 190, 220, 238, 243, 250, 280, 282, 283, 361, 385, 386]}, "(ζ, ζ, ζ)": {"ζ = 0": [0, 0, 0, 292, 292, 297, 297, 300, 308, 324, 368, 368], "ζ = 1/8*": [49, 54, 99, 262, 276, 279, 303, 313, 315, 328, 369, 370], "ζ = 1/4*": [98, 98, 180, 231, 251, 257, 307, 314, 319, 332, 371, 372], "ζ = 3/8*": [136, 143, 217, 227, 231, 245, 305, 309, 322, 333, 365, 375], "ζ = 1/2": [159, 168, 206, 213, 234, 266, 294, 310, 323, 333, 358, 376]}}, "density_of_states": {"bin_width_cm-1": 20, "percent_of_modes": [0, 0, 0, 0, 1, 1, 2, 3, 5, 5, 10, 10, 8, 8, 8, 12, 3, 6, 15, 2]}, "mean_frequency_cm-1": 268, "mean_frequency_by_element_cm-1": {"Fe": 245, "Mn": 258, "Si": 325}, "debye_temperature_of_the_mean_frequency_K": 515, "widest_gap_cm-1": 0, "zero_point_energy_meV_per_atom": 49.9, "vibrational_free_energy_meV_per_atom": {"50 K": 50, "100 K": 49, "200 K": 40, "298 K": 22, "600 K": -73, "1000 K": -257}, "vibrational_entropy_J_per_K_mol_atoms": {"50 K": 0.5, "100 K": 3.8, "200 K": 13.4, "298 K": 21.5, "600 K": 37.6, "1000 K": 50.0}, "isochoric_heat_capacity_J_per_K_mol_atoms": {"50 K": 1.7, "100 K": 8.9, "200 K": 18.3, "298 K": 21.6, "600 K": 24.0, "1000 K": 24.6}, "isochoric_specific_heat_at_298_K_J_per_g_K": 0.443, "mean_on_site_force_constant_N_per_m": {"Fe": 213, "Mn": 231, "Si": 182}, "rms_displacement_along_one_axis_at_298_K_Å": {"Fe": 0.058, "Mn": 0.056, "Si": 0.062}, "rms_displacement_along_one_axis_at_0_K_Å": {"Fe": 0.037, "Mn": 0.036, "Si": 0.045}}, "structure": {"cell": {"a": 5.57}, "sites": [["Fe", "8c", 0.25, 0.25, 0.25], ["Mn", "4a", 0, 0, 0], ["Si", "4b", 0.5, 0.5, 0.5]], "relaxed_in": "r²SCAN", "starting_structure": "a calculated one from the Materials Project"}, "ground_state": {"method": "r²SCAN", "program": "dft", "energy_above_hull_meV_per_atom": 85, "magnetic_order": "antiferromagnetic"}, "notes_on_the_results": {"notes": ["The zone's boundary is listed only where a wave doubles the cell. The softest mode there has 58% of its kinetic energy on Fe and 42% on Mn, and moves the atoms mostly across the wavevector. Mn moves furthest.", "The spectrum has no gap wider than 6 cm⁻¹.", "The forces are those of its calculated antiferromagnetic order at 0 K.", "The remaining notes are on the crystal's structure and ground state.", "Another structure of this formula, one built by analogy with a form of Fe₂CoSi, in space group F-43m, lies 6 meV per atom below the crystal.", "In its magnetic order, a distortion strains the crystal by up to 0.4% and shifts atoms by up to 0.03 Å, which is averaged out in the structure that is given."]}, "run_times": {"this_property": ["r²SCAN single point, 34 runs (spin-polarised): from 23 s (8 atoms, 1,728 k-points) to 94 min (32 atoms, 432 k-points) on 16 vCPUs, summing to 16 h.", "phonopy, phonon spectrum and thermal properties from given force constants (4 atoms): 1 s on 4 vCPUs (AMD EPYC).", "phonopy, phonon density of states from given force constants (4 atoms): 1 s on 4 vCPUs (AMD EPYC).", "phonopy, phonon dispersion from given force constants (4 atoms): 1 s on 4 vCPUs (AMD EPYC).", "Together these used 260 vCPU-hours."]}}